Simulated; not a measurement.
{"molecule": "WOF4", "what": "How tetrafluorooxotungsten ionises, takes up an electron and breaks into ions, in the gas", "formula": "F4OW", "about": "Each species is calculated as one molecule in vacuum, in its lowest form found. Molecules are chosen to fill series, and some have never been made.", "series": ["The ions of MOF4, in the gas", "The ions of W(O)X4, in the gas", "The ions of WOFₙ, in the gas", "Ions by the loss of O from MOF4, in the gas", "Ions by the loss of O from W(O)X4, in the gas", "Ions by the loss of O from WOFₙ, in the gas", "Ions by the loss of F from MOF4, in the gas", "Ions by the loss of X from W(O)X4, in the gas", "Ions by the loss of F from WOFₙ, in the gas"], "method": {"program": "PySCF 2.15.1, with density fitting. Our own code converges most of its orbitals, by direct minimisation, moves the atoms, and does some of its sums in a faster order.", "structures": "Relaxed in ωB97X-D3(BJ) and def2-TZVP (def2-SVP on C and H past 12 atoms), with core potentials beyond Kr, and with diffuse s and p functions for an anion. Differences of its forces gave the harmonic vibrations. Hirshfeld's charges and spins rest on spherical, spin-restricted Hartree–Fock atoms in their ground configurations, with fractional fillings.", "search": "A neutral's shapes, conformers and spins were searched with the learned potential OrbMol-v2, and then with DFT. Each ion was relaxed in its likely spins, first in def2-SVP, from the neutral's structure, from forms that the potential proposed and, with up to 8 atoms, from stretched and bent ones. It's the lowest form that any start reached, even if its bonds changed. Other isomers weren't searched for, and may lie lower.", "energies": "Differences of single points on those structures, with all electrons and scalar relativity (X2C), in x2c-TZVPPall with diffuse s, p and d functions (on H, x2c-TZVPall with a diffuse s). Each electronic state is the lowest found in ωB97X-D3(BJ), and the other methods start from it. Open shells are unrestricted, and so is a singlet where that was found to lower it. The main method is ωB97M-V, whose VV10 term is added after convergence, and B2GP-PLYP is a double hybrid. Each species has the spin that is lowest in ωB97M-V, unless all three other functionals put another lower. PBE0, and r²SCAN more so, tend to spread a hole or an extra electron too widely, which makes such ions too stable. An anion counts only if it holds its electron, in ωB97M-V and at its own structure, since the energy of one that doesn't depends on the basis.", "CCSD(T)": "On BHandHLYP's determinant of the same state, in x2c-QZVPPall with diffuse s to f functions (on H, x2c-TZVPPall with diffuse s and p). The empty orbitals are cut to the natural ones with fillings over about 10⁻⁴, and MP2 adds the rest. The valence is correlated, with the outer core of groups 1 to 12 and the filled d shell of groups 13 and 14. It isn't extrapolated to a complete basis.", "shared_terms": "Every method's value includes the same spin–orbit shift, from two-component X2C with Boettger's screening, in a split-valence basis, with 30% exact and 70% non-collinear Slater exchange, whose spin part is scaled where a transition metal's spin would otherwise change. In tests that scaling itself lowered a state by up to 0.14 eV (2% of an ionisation energy), and which states had it isn't recorded. The shift can also miss much of a degenerate level's lowering, which matters most in small radicals of heavy metals. Adiabatic values and thresholds are for 0 K, with the same unscaled zero-point energies. Vertical ones have none. An affinity is positive where the anion lies below the neutral.", "neutrals_whose_search_was_refined_in_PBE0-D3(BJ)_in_dft": ["WOF4", "WF4", "WOF3"]}, "checks_against_measurements": ["On 24 measured vertical ionisation energies of transition metals' compounds (d⁰ and d¹⁰ halides and oxides, metallocenes and two carbonyls), ωB97M-V is off by a mean of 0.22 eV (2.3%), which passes the limit of 5% that was set beforehand, as do its trends. It had no case like this one, so this counts as unchecked.", "On 23 measured adiabatic ionisation energies of transition metals' compounds (small oxides, carbonyls, Cp compounds and three monofluorides), ωB97M-V is off by a mean of 0.22 eV (2.9%), which passes the limit of 5% that was set beforehand, as do its trends. It had no case like this one, so this counts as unchecked.", "On 36 measured adiabatic electron affinities of transition metals' compounds (mostly oxides and carbonyls, with only two halides), ωB97M-V is off by a mean of 0.20 eV (9.8%), which passes the limit of 12% that was set beforehand, as do its trends. It had no case like this one, so this counts as unchecked.", "On 14 measured vertical detachment energies (two thirds of them of metal halides' closed-shell anions), ωB97M-V is off by a mean of 0.13 eV (2.7%), but that is too few to judge. It gave no value for 1 more. Its mean signed error is -2.0%, and its largest is 0.22 eV. Its differences between related molecules are 17% off, and 5 of the 5 that are clearly not zero have the right sign. The other methods' mean errors are PBE0-D3(BJ) 11.1% on 14, r²SCAN-D4 15.0% on 14, B2GP-PLYP-D3(BJ) 5.4% on 14, CCSD(T) 1.2% on 14.", "On 16 measured thresholds of dissociative ionisation (of halomethanes, three hydrides and three carbonyls), ωB97M-V is off by a mean of 0.25 eV (2.1%), which passes the limit of 3% that was set beforehand, as do its trends. It had no case like this one, so this counts as unchecked.", "Vertical affinities and the other thresholds have no check of their own."], "check_of_the_search": "120 of these molecules, of up to 25 atoms, were drawn at random and calculated again from other starts, with twice the search. Of 63 main-group ones, 59 kept their ionisation energies and adiabatic affinity within 0.05 eV (about 0.5% of an ionisation energy), and in 1 a value changed by over 0.2 eV or only one search found the ion. Of 57 with a transition metal, 54 kept their ionisation energies and adiabatic affinity within 0.05 eV (about 0.5% of an ionisation energy), and in none a value changed by over 0.2 eV or only one search found the ion.", "check_in_a_second_code": "Psi4 1.11 repeated ωB97M-V's single points for 56 small molecules drawn at random, from its own first guess and with no search for the electronic state. Of 99 adiabatic ionisation energies and affinities, 88 agree within 0.02 eV (about 0.2% of an ionisation energy, or 1% of an affinity), and 9 differ by over 0.1 eV. In 8 of those Psi4's total energies are the higher, as they would be if it stopped in a higher state. The median difference is 0.3 meV. ", "doubts": ["Some of these results are doubtful; see the notes after them."], "ionisation": {"vertical_ionisation_energy": {"eV": {"ωB97M-V": 14.09, "PBE0-D3(BJ)": 13.87, "r²SCAN-D4": 13.57, "B2GP-PLYP-D3(BJ)": 14.4, "CCSD(T)": 14.36}, "agreement": "They agree on its sign, and span 0.83 eV (6% of ωB97M-V's).", "of_which_eV": {"spin–orbit": -0.02}}, "adiabatic_ionisation_energy": {"eV": {"ωB97M-V": 12.84, "PBE0-D3(BJ)": 12.68, "r²SCAN-D4": 12.54, "B2GP-PLYP-D3(BJ)": 13.09, "CCSD(T)": 13.08}, "agreement": "They agree on its sign, and span 0.55 eV (4% of ωB97M-V's).", "of_which_eV": {"zero-point": -0.01, "spin–orbit": 0.0}}, "the_ion's_relaxation_from_the_neutral's_structure_in_ωB97M-V_eV": -1.26, "the_orbital_that_is_emptied_in_ωB97M-V": {"percent_on": {"O 2p": 67, "F 2p": 24, "W 5d": 8}, "rms_radius_Å": 1.4, "without_that_electron_it_is_a": "doublet"}}, "attachment": {"vertical_electron_affinity": {"eV": {"ωB97M-V": 1.99, "PBE0-D3(BJ)": 1.85, "r²SCAN-D4": 1.54, "B2GP-PLYP-D3(BJ)": 1.75, "CCSD(T)": 1.87}, "agreement": "They agree on its sign, and span 0.45 eV (23% of ωB97M-V's).", "of_which_eV": {"spin–orbit": 0.04}}, "adiabatic_electron_affinity": {"eV": {"ωB97M-V": 2.49, "PBE0-D3(BJ)": 2.3, "r²SCAN-D4": 2.05, "B2GP-PLYP-D3(BJ)": 2.29, "CCSD(T)": 2.42}, "agreement": "They agree on its sign, and span 0.44 eV (18% of ωB97M-V's).", "of_which_eV": {"zero-point": 0.05, "spin–orbit": -0.01}}, "anion's_vertical_detachment_energy": {"eV": {"ωB97M-V": 3.14, "PBE0-D3(BJ)": 2.97, "r²SCAN-D4": 2.63, "B2GP-PLYP-D3(BJ)": 2.84, "CCSD(T)": 2.99}, "agreement": "They agree on its sign, and span 0.51 eV (16% of ωB97M-V's).", "of_which_eV": {"spin–orbit": 0.03}}, "the_ion's_relaxation_from_the_neutral's_structure_in_ωB97M-V_eV": -0.5, "the_extra_electron's_orbital_in_the_relaxed_anion_in_ωB97M-V": {"percent_on": {"W 5d": 71, "F 2p": 23, "beyond the free atoms' filled and partly filled shells": 6}, "rms_radius_Å": 1.3, "without_that_electron_it_is_a": "singlet"}}, "breaking": {"a_threshold_is": "The least energy that an electron has to bring, for two parts at rest in their lowest forms. An ion can appear later than that, since no barrier or rate of breaking is calculated, and attachment happens only at the molecule's resonances, which aren't calculated either. A negative threshold means that the step gives out energy. To break a bond into neutrals or an ion pair, an electron usually has to excite the molecule first, which can take several eV more than the energy given. Only the breaks that are listed were calculated, and another, such as one within a ligand or the loss of H2 or HX, may need less.", "breaks": [{"parts": [{"species": "WF4", "name": "tungsten tetrafluoride", "spins": {"WF4": "singlet", "WF4⁺": "doublet", "WF4⁻": "doublet"}, "in_ωB97M-V_eV": {"adiabatic ionisation energy": 9.06, "adiabatic electron affinity": 2.03}}, {"species": "O", "name": "oxygen atom", "spins": {"O": "triplet", "O⁺": "quartet", "O⁻": "doublet"}, "in_ωB97M-V_eV": {"adiabatic ionisation energy": 13.79, "adiabatic electron affinity": 1.47}}], "thresholds": [{"bond dissociation energy at 0 K": "WOF4 → WF4 + O", "eV": {"ωB97M-V": 6.87, "PBE0-D3(BJ)": 7.11, "r²SCAN-D4": 7.52, "B2GP-PLYP-D3(BJ)": 7.33, "CCSD(T)": 7.13}, "agreement": "They agree on its sign, and span 0.65 eV (9% of ωB97M-V's).", "of_which_eV": {"zero-point": -0.11, "spin–orbit": -0.09}}, {"dissociative ionisation": "e⁻ + WOF4 → WF4⁺ + O + 2 e⁻", "eV": {"ωB97M-V": 15.94, "PBE0-D3(BJ)": 15.92, "r²SCAN-D4": 16.22, "B2GP-PLYP-D3(BJ)": 16.29, "CCSD(T)": 16.23}, "agreement": "They agree on its sign, and span 0.37 eV (2% of ωB97M-V's).", "of_which_eV": {"zero-point": -0.1, "spin–orbit": -0.03}, "dissociation_energy_of_WOF4⁺_into_these_in_ωB97M-V_eV": 3.1}, {"dissociative ionisation": "e⁻ + WOF4 → WF4 + O⁺ + 2 e⁻", "eV": {"ωB97M-V": 20.66, "PBE0-D3(BJ)": 20.94, "r²SCAN-D4": 21.21, "B2GP-PLYP-D3(BJ)": 20.98, "CCSD(T)": 20.63}, "agreement": "They agree on its sign, and span 0.58 eV (3% of ωB97M-V's).", "of_which_eV": {"zero-point": -0.11, "spin–orbit": -0.09}, "dissociation_energy_of_WOF4⁺_into_these_in_ωB97M-V_eV": 7.82}, {"dissociative attachment": "e⁻ + WOF4 → WF4⁻ + O", "eV": {"ωB97M-V": 4.84, "PBE0-D3(BJ)": 5.12, "r²SCAN-D4": 5.6, "B2GP-PLYP-D3(BJ)": 5.34, "CCSD(T)": 5.08}, "agreement": "They agree on its sign, and span 0.76 eV (16% of ωB97M-V's).", "of_which_eV": {"zero-point": -0.16, "spin–orbit": -0.08}, "dissociation_energy_of_WOF4⁻_into_these_in_ωB97M-V_eV": 7.33}, {"dissociative attachment": "e⁻ + WOF4 → WF4 + O⁻", "eV": {"ωB97M-V": 5.4, "PBE0-D3(BJ)": 5.74, "r²SCAN-D4": 6.03, "B2GP-PLYP-D3(BJ)": 5.96, "CCSD(T)": 5.74}, "agreement": "They agree on its sign, and span 0.63 eV (12% of ωB97M-V's).", "of_which_eV": {"zero-point": -0.11, "spin–orbit": -0.09}, "dissociation_energy_of_WOF4⁻_into_these_in_ωB97M-V_eV": 7.9}, {"ion pair": "e⁻ + WOF4 → WF4⁺ + O⁻ + e⁻", "eV": {"ωB97M-V": 14.47, "PBE0-D3(BJ)": 14.55, "r²SCAN-D4": 14.73, "B2GP-PLYP-D3(BJ)": 14.92, "CCSD(T)": 14.83}, "agreement": "They agree on its sign, and span 0.45 eV (3% of ωB97M-V's).", "of_which_eV": {"zero-point": -0.1, "spin–orbit": -0.03}}]}, {"parts": [{"species": "WOF3", "name": "trifluorooxotungsten", "spins": {"WOF3": "doublet"}, "notes": ["Its ions weren't calculated here."]}, {"species": "F", "name": "fluorine atom", "spins": {"F": "doublet", "F⁺": "triplet", "F⁻": "singlet"}, "in_ωB97M-V_eV": {"adiabatic ionisation energy": 17.43, "adiabatic electron affinity": 3.34}}], "thresholds": [{"bond dissociation energy at 0 K": "WOF4 → WOF3 + F", "eV": {"ωB97M-V": 5.47, "PBE0-D3(BJ)": 5.45, "r²SCAN-D4": 5.75, "B2GP-PLYP-D3(BJ)": 5.59, "CCSD(T)": 5.55}, "agreement": "They agree on its sign, and span 0.30 eV (5% of ωB97M-V's).", "of_which_eV": {"zero-point": -0.1, "spin–orbit": -0.03}}, {"dissociative ionisation": "e⁻ + WOF4 → WOF3 + F⁺ + 2 e⁻", "eV": {"ωB97M-V": 22.9, "PBE0-D3(BJ)": 22.88, "r²SCAN-D4": 23.27, "B2GP-PLYP-D3(BJ)": 22.96, "CCSD(T)": 22.87}, "agreement": "They agree on its sign, and span 0.40 eV (2% of ωB97M-V's).", "of_which_eV": {"zero-point": -0.1, "spin–orbit": -0.02}, "dissociation_energy_of_WOF4⁺_into_these_in_ωB97M-V_eV": 10.06}, {"dissociative attachment": "e⁻ + WOF4 → WOF3 + F⁻", "eV": {"ωB97M-V": 2.13, "PBE0-D3(BJ)": 2.23, "r²SCAN-D4": 2.46, "B2GP-PLYP-D3(BJ)": 2.24, "CCSD(T)": 2.2}, "agreement": "They agree on its sign, and span 0.33 eV (15% of ωB97M-V's).", "of_which_eV": {"zero-point": -0.1, "spin–orbit": -0.02}, "dissociation_energy_of_WOF4⁻_into_these_in_ωB97M-V_eV": 4.63}]}], "notes": ["Some or all of the channels that give an ion of WOF3 are missing here, and they may need much less than those given."]}, "structures": [{"species": "WOF4", "spin": "singlet", "in_ωB97X-D3(BJ)": {"parts": [{"part": "W", "count": 1, "Hirshfeld_charge_e": 1.01}, {"part": "O", "count": 1, "distances_Å": {"W–O": 1.665}, "Hirshfeld_charge_e": -0.25}, {"part": "F", "count": 4, "distances_Å": {"W–F": 1.851}, "Hirshfeld_charge_e": -0.19}], "angles_degrees": {"F–W–F": [86, 150], "F–W–O": [105]}, "zero_point_energy_eV": 0.353, "harmonic_wavenumbers_cm⁻¹": "96 241 242 246 305 307 339 647 704 704 742 1126", "atoms_Å": "W 0.000 0.000 0.000; O -1.034 -1.287 0.221; F -0.782 1.412 0.906; F 1.384 -0.664 -1.034; F -0.589 0.830 -1.547; F 1.188 -0.088 1.417"}}, {"species": "WOF4⁺", "spin": "doublet", "⟨S²⟩_in_ωB97M-V": 0.76, "starts_relaxed": {"by the learned potential": 22, "by DFT": 9}, "in_ωB97X-D3(BJ)": {"parts": [{"part": "W", "count": 1, "Hirshfeld_charge_e": 1.24, "Hirshfeld_spin": -0.02}, {"part": "O", "count": 1, "distances_Å": {"W–O": 1.839}, "Hirshfeld_charge_e": -0.01, "Hirshfeld_spin": 0.9}, {"part": "F", "count": 2, "distances_Å": {"W–F": 1.805}, "Hirshfeld_charge_e": -0.06, "Hirshfeld_spin": 0.07}, {"part": "F", "count": 2, "distances_Å": {"W–F": 1.786}, "Hirshfeld_charge_e": -0.05, "Hirshfeld_spin": -0.01}], "angles_degrees": {"F–W–F": [95, 120, 162], "F–W–O": [81, 120]}, "zero_point_energy_eV": 0.34, "harmonic_wavenumbers_cm⁻¹": "112 174 215 226 233 269 304 719 780 798 818 834", "atoms_Å": "W 0.000 0.000 0.000; O -1.063 -1.468 0.311; F -1.258 0.772 1.039; F 0.928 -1.234 -0.936; F -0.317 1.045 -1.413; F 1.350 0.381 1.105"}}, {"species": "WOF4⁻", "spin": "doublet", "⟨S²⟩_in_ωB97M-V": 0.75, "starts_relaxed": {"by the learned potential": 22, "by DFT": 9}, "in_ωB97X-D3(BJ)": {"parts": [{"part": "W", "count": 1, "Hirshfeld_charge_e": 0.65, "Hirshfeld_spin": 0.83}, {"part": "O", "count": 1, "distances_Å": {"W–O": 1.693}, "Hirshfeld_charge_e": -0.39, "Hirshfeld_spin": -0.02}, {"part": "F", "count": 4, "distances_Å": {"W–F": 1.936}, "Hirshfeld_charge_e": -0.31, "Hirshfeld_spin": 0.05}], "angles_degrees": {"F–W–F": [84, 142, 143], "F–W–O": [108, 109]}, "zero_point_energy_eV": 0.307, "harmonic_wavenumbers_cm⁻¹": "73 220 223 225 250 278 279 549 586 587 628 1051", "atoms_Å": "W 0.000 0.000 0.000; O -1.086 -1.242 0.381; F -0.607 1.636 0.839; F 1.405 -0.722 -1.119; F -0.592 0.853 -1.635; F 1.377 0.043 1.361"}}], "notes_on_the_results": {"doubts": ["ωB97M-V is 0.37 eV from CCSD(T) for e⁻ + WOF4 → WF4⁺ + O⁻ + e⁻, so the main value is unsure.", "CCSD(T) is unsure, since its triples move it by 0.65 eV for e⁻ + WOF4 → WF4⁻ + O."]}, "run_times": ["ωB97X-D3(BJ) relaxations of a neutral species, with its vibrations, and its single points in four functionals and with spin–orbit coupling, and its ions at that structure, its Hartree–Fock orbitals and its dipole in small fields, in PySCF (6 atoms): 681 s on 8 vCPUs (AMD EPYC).", "CCSD(T) in a quadruple-zeta basis, in PySCF, 6 runs (6 atoms): 201 to 1,674 s each on 32 vCPUs (AMD EPYC).", "search over the ions' shapes, conformers and spins, with the learned potential OrbMol-v2, 2 runs (5 to 6 atoms): 27 to 34 s each on 4 vCPUs (AMD EPYC).", "ωB97X-D3(BJ) relaxations of a cation, with its vibrations, and its single points in four functionals and with spin–orbit coupling, in PySCF (6 atoms): 641 s on 8 vCPUs (AMD EPYC).", "ωB97X-D3(BJ) relaxations of an anion, with its vibrations, and its single points in four functionals and with spin–orbit coupling, in PySCF (6 atoms): 747 s on 8 vCPUs (AMD EPYC).", "ωB97X-D3(BJ) relaxations of a neutral species, with its vibrations, and its single points in four functionals and with spin–orbit coupling, and its ions at that structure, its Hartree–Fock orbitals and its dipole in small fields, in PySCF, 3 runs (1 to 5 atoms): 14 to 669 s each on 4 vCPUs (AMD EPYC).", "CCSD(T) in a quadruple-zeta basis, in PySCF, 7 runs (5 atoms): 199 to 1,438 s each on 16 vCPUs (AMD EPYC, Intel Xeon).", "ωB97X-D3(BJ) relaxations of a cation, with its vibrations, and its single points in four functionals and with spin–orbit coupling, in PySCF, 3 runs (1 to 5 atoms): 7 to 489 s each on 4 vCPUs (AMD EPYC).", "ωB97X-D3(BJ) relaxations of an anion, with its vibrations, and its single points in four functionals and with spin–orbit coupling, in PySCF, 3 runs (1 to 5 atoms): 10 to 1,128 s each on 4 vCPUs (AMD EPYC).", "CCSD(T) in a quadruple-zeta basis, in PySCF, 6 runs (1 atoms): 5 to 10 s each on 4 vCPUs (AMD EPYC).", "ωB97X-D3(BJ) relaxations of a neutral species, with its vibrations, and its single points in four functionals and with spin–orbit coupling, in PySCF (5 atoms): 327 s on 4 vCPUs (AMD EPYC)."]}